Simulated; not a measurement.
{"formula": "C12H17ClFNO", "space_group": "P2_1", "property": "relaxed structure and formation energy", "method": {"name": "r²SCAN+rVV10", "program": "dft", "known_error": "On molecular and organic crystals with hydrogen in our tests, none with a Hubbard U, it put 14 formation energies 0.1 eV per atom below their measured enthalpies, and made volumes 5% too small, on average. Its competing phases and elements may have used any of our builds. Put on one zero, their energies agreed within 0.13 meV per atom in nine of ten, but about one magnetic run in fifty ended in another state."}, "notes": ["The hull is built from a list of measured and predicted phases of these elements, in the same method. Most of those were relaxed by a learned potential and then loosely by DFT, which in a few left the potential's cell as it was.", "The formation energy leaves out zero-point energy, which matters with so much hydrogen, and in our tests those of compounds rich in N–H bonds lay 0.06 to 0.19 eV per atom below their measured enthalpies.", "The cohesive energy is relative to free atoms, and not to free molecules.", "An organic compound can lie far above the hull and still keep, since its bonds change only over high barriers.", "The groups are judged by their atoms' distances, and leave out bonds to metals.", "A label such as C1 counts that element's sites, in the structure's order.", "The formation energy is relative to graphite, H₂ molecules, O₂ molecules, N₂ molecules, Cl₂ molecules and F₂ molecules.", "Our list of phases has no other structure of this formula, so none was compared.", "In a crystal of molecules, the gap in r²SCAN+rVV10 was typically 35 to 45% narrower than by G₀W₀ in our tests."], "values": {"formation_energy_eV_per_atom": -0.282, "energy_above_hull_meV_per_atom": 151, "cohesive_energy_eV_per_atom": 4.59, "band_gap_eV": 4.37, "gap_is_direct": true, "least_direct_gap_eV": 4.37, "density_g_per_cm3": 1.42, "volume_Å3_per_atom": 8.73, "magnetic_order": "none", "covalent_groups_of_non_metals_per_formula_unit": {"C12H17FNO": 1}, "dimensions_of_bonding": 0, "is_polar": true, "nearest_neighbours_Å": {"H–O": 0.98, "H–N": 1.03, "C–H": 1.08, "C–F": 1.36, "C–C": 1.38, "H–Cl": 2.09}, "neighbours": {"C1": "3 C (2 at 1.40 and 1 at 1.51 Å)", "C2 and C4": "1 H at 1.10 Å and 3 C at 1.51 to 1.54 Å", "C3, C5, C8 and C9": "1 H at 1.08 Å and 2 C at 1.38 to 1.40 Å (C–C–C 118 to 121°)", "C6": "2 H at 1.10 Å (107° apart), 1 O at 1.42 Å and 1 C at 1.52 Å (O–C–C 108°)", "C7 and C12": "2 H at 1.09 Å (109° apart), 1 N at 1.49 Å and 1 C at 1.52 Å (N–C–C 110 to 113°)", "C10": "2 H at 1.09 and 1.10 Å (108° apart) and 2 C at 1.52 and 1.53 Å (C–C–C 110°)", "C11": "1 F at 1.36 Å and 2 C at 1.38 Å", "H1, H2, H3, H4, H5, H6, H7, H9, H10, H11, H12, H13, H15 and H17": "1 C at 1.08 to 1.10 Å", "H8": "1 O at 0.98 Å, facing 1 Cl at 2.09 Å (O–H···Cl 176°)", "H14": "1 N at 1.04 Å, facing 1 Cl at 2.12 Å (N–H···Cl 157°)", "H16": "1 N at 1.03 Å, facing 1 Cl at 2.39 Å (N–H···Cl 131°)", "O": "1 H at 0.98 Å and 1 C at 1.42 Å", "N": "2 H at 1.03 and 1.04 Å (107° apart) and 2 C at 1.49 Å (C–N–C 114°)", "Cl": "2 H at 2.09 and 2.12 Å (137° apart)", "F": "1 C at 1.36 Å"}, "lowest_mixture_of_other_formulas": [{"formula": "CH4", "space_group": "I-43m", "share_of_atoms": 0.379, "formation_energy_eV_per_atom": -0.258, "structure_is_from": "the Materials Project"}, {"formula": "C", "share_of_atoms": 0.288}, {"formula": "NH4Cl", "space_group": "P-43m", "share_of_atoms": 0.182, "formation_energy_eV_per_atom": -0.706, "structure_is_from": "the Materials Project"}, {"formula": "(H3O)F", "space_group": "Pnma", "share_of_atoms": 0.151, "formation_energy_eV_per_atom": -1.363, "structure_is_from": "the Materials Project"}], "energy_above_that_mixture_meV_per_atom": 151}, "structure": {"cell": {"a": 7.678, "b": 5.866, "c": 12.879, "beta": 96.36}, "sites": [["C", "2a", 0.037, 0, 0.1652], ["C", "2a", 0.0503, 0.443, 0.6508], ["C", "2a", 0.0926, 0.8566, 0.089], ["C", "2a", 0.1006, 0.4153, 0.7691], ["C", "2a", 0.1139, 0.2153, 0.1792], ["C", "2a", 0.1269, 0.8385, 0.3866], ["C", "2a", 0.188, 0.3285, 0.5923], ["C", "2a", 0.2221, 0.9234, 0.0281], ["C", "2a", 0.2459, 0.2843, 0.1201], ["C", "2a", 0.2816, 0.5229, 0.7979], ["C", "2a", 0.297, 0.1357, 0.0459], ["C", "2a", 0.418, 0.4012, 0.7417], ["H", "2a", 0.0344, 0.6889, 0.0769], ["H", "2a", 0.0436, 0.6255, 0.6314], ["H", "2a", 0.0743, 0.3318, 0.2376], ["H", "2a", 0.1143, 0.2317, 0.7842], ["H", "2a", 0.1545, 0.8585, 0.4717], ["H", "2a", 0.1639, 0.3592, 0.5084], ["H", "2a", 0.1892, 0.1452, 0.6067], ["H", "2a", 0.2428, 0.5447, 0.3672], ["H", "2a", 0.2298, 0.9305, 0.3511], ["H", "2a", 0.2657, 0.8131, 0.969], ["H", "2a", 0.2787, 0.7048, 0.7778], ["H", "2a", 0.3089, 0.449, 0.1322], ["H", "2a", 0.3209, 0.5081, 0.8816], ["H", "2a", 0.3903, 0.5755, 0.6016], ["H", "2a", 0.4276, 0.2213, 0.7632], ["H", "2a", 0.4519, 0.3063, 0.5898], ["H", "2a", 0.4532, 0.9802, 0.2429], ["O", "2a", 0.1229, 0.6047, 0.3579], ["N", "2a", 0.3692, 0.4099, 0.6264], ["Cl", "2a", 0.4943, 0.4048, 0.3958], ["F", "2a", 0.4261, 0.1993, 0.988]], "relaxed_in": "r²SCAN+rVV10", "before_relaxation": {"source": "a measured one from the Crystallography Open Database", "space_group": "P2_1", "cell": {"a": 7.697, "b": 5.958, "c": 13.393, "beta": 95.5}, "sites": [["C", "2a", 0.0374, 0, 0.1729], ["C", "2a", 0.0506, 0.4386, 0.6502], ["C", "2a", 0.0914, 0.8683, 0.0972], ["C", "2a", 0.0988, 0.41, 0.7628], ["C", "2a", 0.1118, 0.2093, 0.1865], ["C", "2a", 0.126, 0.8393, 0.3863], ["C", "2a", 0.1889, 0.3288, 0.5934], ["C", "2a", 0.2175, 0.9377, 0.0368], ["C", "2a", 0.239, 0.2833, 0.1272], ["C", "2a", 0.2796, 0.5132, 0.7909], ["C", "2a", 0.29, 0.1452, 0.0559], ["C", "2a", 0.4156, 0.3964, 0.7348], ["H", "2a", 0.0412, 0.7273, 0.0863], ["H", "2a", 0.0483, 0.5994, 0.6347], ["H", "2a", 0.0764, 0.3029, 0.2363], ["H", "2a", 0.1091, 0.2485, 0.7759], ["H", "2a", 0.1483, 0.8581, 0.4584], ["H", "2a", 0.1627, 0.3589, 0.5223], ["H", "2a", 0.1839, 0.1676, 0.6029], ["H", "2a", 0.216, 0.5483, 0.356], ["H", "2a", 0.2176, 0.9153, 0.3545], ["H", "2a", 0.2516, 0.8473, 0.9855], ["H", "2a", 0.2769, 0.6717, 0.7743], ["H", "2a", 0.2879, 0.4254, 0.1365], ["H", "2a", 0.3103, 0.4986, 0.8625], ["H", "2a", 0.378, 0.5293, 0.595], ["H", "2a", 0.4253, 0.2406, 0.7557], ["H", "2a", 0.432, 0.3183, 0.599], ["H", "2a", 0.4718, 0.9674, 0.249], ["O", "2a", 0.1239, 0.6089, 0.3615], ["N", "2a", 0.3679, 0.4075, 0.6251], ["Cl", "2a", 0.495, 0.3995, 0.3999], ["F", "2a", 0.4169, 0.2154, 0.9997]]}}, "measured": ["Measured at 298 K: a = 7.697 Å, b = 5.958 Å, c = 13.393 Å and β = 95.50° (Nirmala et al., Acta Crystallographica E, 2008; COD 2218265). The relaxed volume is 5.7% smaller. In the measured cell, the relaxed fractional coordinates put every atom but H within 0.20 Å of its measured place, and every H within 0.33 Å. A measured place of H is often rough, above all where it was found with X-rays, which hardly see H and put it too near the atom that it is bonded to."], "notes_on_the_results": {"notes": ["DFT reaches this structure both by itself and after a learned potential has taken the relaxation's first steps. No distortion of lower symmetry was looked for, except any that an order of spins or orbitals brings, so the crystal may be unstable against one.", "Its volume ends 6% smaller than in the measured structure from which it began. The calculation leaves out thermal and zero-point expansion.", "The strongest bonds, judged by their lengths, form separate C₁₂H₁₇ONF groups and single Cl atoms, and the shortest contact between those is H–Cl at 2.09 Å. Between atoms other than H it is C–F at 3.03 Å.", "No moments survive from a start with parallel spins.", "The band gap is direct, at the zone-boundary point k = (0, 0, 0.5). The conduction bands are as low at Γ, to within 0.01 eV. Here k is in the reciprocal axes of the conventional cell."]}, "run_times": {"relaxation_and_ground_state": ["The learned potential PET-MAD, first guess at the structure, which DFT may not use (66 atoms): 32 s on 4 vCPUs (Intel Xeon).", "r²SCAN+rVV10 single point, 2 runs (66 atoms, 18 k-points, spin-polarised): 14 to 19 s each on 16 vCPUs (AMD EPYC).", "r²SCAN+rVV10 relaxation, 3 runs (66 atoms): from 28 s (80 k-points, 2 steps) to 42 s (18 k-points, 12 steps) on 16 vCPUs (AMD EPYC), summing to 1.7 min.", "r²SCAN+rVV10 single point with band energies, 2 runs (66 atoms, 18 k-points): 17 s (bands at 22 k-points) and 27 s (bands at 49 k-points) on 16 vCPUs (AMD EPYC).", "Together these used 49 vCPU-minutes."]}}